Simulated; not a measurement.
{"formula": "ZrS2", "space_group": "P-3m1", "property": "the optical frequencies, with the atoms that move in each", "method": {"name": "lattice dynamics at Γ, starting from the crystal as relaxed in RPBE", "program": "our DFT code", "run_in": "RPBE", "as_run": ["Our DFT code calculated the vibrations at Γ by perturbation theory in RPBE, for the relaxed crystal."], "in_general": "The harmonic frequencies at the zone centre of the primitive cell are calculated in the ground state's own method and magnetic order, for a metal or an insulator. They leave out the longitudinal shift, anharmonicity and the rest of the zone, so they can't show that a crystal is stable. Against 15 or more crystals' measurements, r²SCAN's and HSE06's highest frequency was typically 2 or 3% off, more if soft. Our DFT code gives the force constants, or VASP the forces on displaced atoms, from which our own scripts take them. The scripts impose the crystal's symmetry and the acoustic sum rule, and find the modes."}, "notes": ["Our DFT code calculated the vibrations at Γ by perturbation theory in RPBE, for the relaxed crystal."], "caution": "Some of these results are doubtful; see the notes after them.", "structure": {"cell": {"a": 3.72, "c": 7.674}, "sites": [["Zr", "1a", 0, 0, 0], ["S", "2d", "1/3", "2/3", 0.1888]], "relaxed_in": "RPBE", "starting_structure": "a calculated one from the Materials Project"}, "values": {"lowest_optical_vibration_at_Γ_in_cm⁻¹": 131, "highest_vibration_at_Γ_without_the_longitudinal_shift_in_cm⁻¹": 317}, "notes_on_the_results": {"notes": ["Optical vibrations at Γ in cm⁻¹, each with the element that has the largest share of its kinetic energy: 131 (×2, 59% S), 237 (×2, 100% S), 299 (100% S), 317 (59% S). In a polar crystal these are the transverse frequencies.", "Each element's frequency in cm⁻¹, if one of its atoms moved in every primitive cell, all in step, with the other atoms held, as a root mean square over sites and directions: Zr 136 and S 216. That leaves out the forces between an atom and its own copies, the nearest 3.7 Å away, so an atom that moved alone could be far faster. The root mean square of all the frequencies at Γ, with the three acoustic ones as zero, is 193 cm⁻¹."], "on_the_method": {"caveats": ["Its layers, chains or molecules are all but unbound in this functional, so its volume probably depends on where the relaxation stopped."]}}, "run_times": {"this_calculation": ["Our DFT code, RPBE DFPT Γ-point phonons with their ground state (3 atoms, 196 k-points): 7 s on 4 vCPUs (AMD EPYC)."]}}